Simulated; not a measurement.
{"formula": "V", "space_group": "Im-3m", "property": "sound speeds, the Debye temperature, and rough estimates of the thermal conductivity", "method": {"name": "Christoffel's equation for sound, starting from the crystal as relaxed in r²SCAN", "program": "dft", "run_in": "r²SCAN", "by_quantity": ["Debye temperature, longitudinal speed of sound, transverse speed of sound: r²SCAN, from the elastic constants"], "in_general": "The elastic constants, from strained cells in the ground state's own method, give the speeds and the Debye temperature. Cahill's model gives the conductivity of a glass, and Slack's formula a rough one for the crystal, with no scattering calculated and the anharmonicity guessed from Poisson's ratio. In our test on 51 measured crystals, with r²SCAN's elastic constants, Slack's was typically off by a factor of 2.6, either way. The ground state's own program gives the stresses. Our own scripts fit the elastic constants to them, and apply the published formulas."}, "structure": {"cell": {"a": 2.982}, "sites": [["V", "2a", 0, 0, 0]], "relaxed_in": "r²SCAN", "starting_structure": "a measured one from the Crystallography Open Database"}, "values": {"longitudinal_sound_speed_of_a_polycrystal_in_km/s": 6.05, "shear_sound_speed_of_a_polycrystal_in_km/s": 2.14, "Debye_mean_of_the_sound_speeds_in_km/s": 2.34, "highest_sound_speed_in_any_direction_in_km/s": 6.62, "lowest_sound_speed_in_any_direction_in_km/s": 1.6, "acoustic_impedance_of_a_polycrystal_in_MRayl": 38.6, "Debye_temperature_from_the_elastic_constants_in_K": 294, "least_lattice_thermal_conductivity_at_300_K_by_Cahill's_model_in_W/(m_K)": 0.88, "lattice_thermal_conductivity_at_300_K_by_Slack's_formula_in_W/(m_K)": null}, "notes_on_the_results": {"notes": ["Sound, from the elastic constants by the DFT code's r²SCAN: in a polycrystal 6.05 km/s lengthwise and 2.14 in shear, from a bulk modulus of 194 GPa, a shear modulus of 29.3 GPa and a density of 6.38 g/cm³. Its acoustic impedance is 38.6 MRayl.", "The three waves' speeds in km/s are 6.62, 1.60 and 1.60 along a. Over all directions they range from 1.60 to 6.62.", "Debye temperature: 294 K, from a mean speed of 2.34 km/s, which is over the single crystal's directions and weights the slowest waves most.", "Cahill's model gives 0.88 W/(m K) at 300 K for the conductivity that its lattice would have as a glass, which is roughly the least that it could have.", "In r²SCAN it is a metal, whose electrons carry and scatter heat, so Slack's estimate is left out."]}, "run_times": {"this_calculation": ["r²SCAN relaxation in a fixed cell for the elastic constants, 2 runs (1 atom, 31×31×31 k-mesh, 1 step): 8 s each on 16 vCPUs (Intel Xeon)."]}}